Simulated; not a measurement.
{"formula": "Sc2O2S", "space_group": "P6_3/mmc", "property": "point defect", "of": {"defect": "F on O's site"}, "method": {"name": "HSE06 supercell at one k-point, with the atoms held where r²SCAN left them after a search in PBEsol, and corrected for its size", "program": "VASP 6.6.1, with our DFT code for the band gap and the permittivities, and pydefect 0.10.1 for the correction", "known_error": "Twenty donors' levels were 0.13 eV from measured ones on average, but the eight deeper than 0.1 eV were 0.3 off and the worst 1.2."}, "notes": ["Charges from +1 to −1 were calculated, in a supercell of 90 atoms whose images lie 10.6 Å apart. There, at one mean-value k-point, away from Γ, VASP relaxed ten defect structures with PBEsol, and then, with r²SCAN, the best at each charge that the defect held. A relaxation stops, often at its first step in the second functional, once it is predicted to gain under 4 meV more in the first or 8 meV in the second, and that gain is counted. One that runs out of steps may have up to 50 meV left. The size correction (after Kumagai and Oba) uses a static permittivity of 15.2 to 19.6 by axis.", "Only the nearest neighbours are listed, so longer bonds may be left out.", "The remaining notes are on the crystal's structure and ground state.", "The gap in r²SCAN is typically 20 to 30% too narrow, by our tests."], "caution": "Some of these results are doubtful; see the notes after them.", "values": {"host_band_gap_eV": 3.18, "stable_charges": [1, 0], "further_charges_may_be_stable": true, "transition_levels": [{"charges": "+1/0", "above_valence_band_eV": null, "below_conduction_band_eV": null}]}, "structure": {"cell": {"a": 3.528, "c": 12.543}, "sites": [["Sc", "4f", "1/3", "2/3", 0.1065], ["O", "4f", "1/3", "2/3", 0.5652], ["S", "2b", 0, 0, 0.25]], "relaxed_in": "r²SCAN", "starting_structure": "a measured one from the Crystallography Open Database"}, "ground_state": {"method": "r²SCAN", "program": "our DFT code", "energy_above_hull_meV_per_atom": 0, "magnetic_order": "none"}, "notes_on_the_results": {"notes": ["VASP then ran HSE06 on two of the defect's structures and on the perfect cell, with the atoms held. Those are the states that were stable in r²SCAN or might become so, and the hybrid hasn't tested any other charge. The valence-band top is the perfect cell's highest level, moved by r²SCAN's step from its k-point to the true top, and the gap of 3.2 eV is HSE06's by our DFT code.", "As the Fermi level rises through the gap, the defect's charge goes from +1 to 0. (+1/0) isn't settled: at a charge of 0, the search for a trapped electron found only one that has at most a quarter of its orbital on any one atom, and whose depth this method can't give. It isn't known whether the defect can turn negative.", "Counting from the valence-band top, the study from r²SCAN's energies, in the same gap, has (+1/0) not settled.", "At a charge of +1, it has 4 Sc at 2.20 to 2.35 Å and 3 O at 2.57 Å, where O had 4 Sc at 2.10 to 2.15 Å and 3 O at 2.61 Å.", "In HSE06 some of the charge is in a band at a charge of 0, so that state is left out.", "At a charge of −1 the extra electrons spread widely from each of the search's usual starting structures that settled in PBEsol, whose conduction band lies too low. So four distorted starting structures were relaxed again at a k-point where that band lies 0.45 eV higher. None gave a settled structure with those electrons localised in the gap. A DX centre isn't ruled out.", "These further numbers aren't settled. A state at a charge of 0 isn't counted, since some of the charge is in a band. If it is counted, then by HSE06's own states, at +1 and 0, (+1/0) lies 0.03 eV inside the conduction band. The energy of an electron in a wide orbital depends on the cell. At its one k-point, the perfect crystal's lowest empty level lies 0.31 eV above the conduction-band bottom, and the electron gains up to 0.11 eV by exchange with itself.", "HSE06 often makes so wide a gap too narrow, by a few tenths of an eV or, in the widest, by over 2 eV, so levels may lie further from one edge or both than is given, and one just inside the true gap may be missed."]}, "run_times": {"this_property": ["Our DFT code, r²SCAN single point (10 atoms, 98 k-points): 7 s on 4 vCPUs (AMD EPYC).", "Our DFT code, HSE06 single point with band energies (10 atoms, 98 k-points, bands at 1 k-point): 37 s on 16 vCPUs (AMD EPYC).", "Our DFT code, r²SCAN single point with band energies (10 atoms, 192 k-points, bands at 4 k-points): 7 s on 4 vCPUs (AMD EPYC).", "Our DFT code, r²SCAN DFPT Γ-point phonons, permittivity and Born charges with their ground state (10 atoms, 98 k-points, further k-points of its own for the field's response): 21 s on 16 vCPUs (AMD EPYC).", "pydefect, finite-size charge corrections, 14 runs: 2 to 4 s each on 4 vCPUs, summing to 32 s.", "Its runs, timed or not, include those on the perfect crystal, and the semilocal search for the defect's structures."]}}